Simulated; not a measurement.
{"formula": "Y5MgAl3", "space_group": "P6_3/mcm", "property": "electric field gradients and quadrupole couplings", "method": {"name": "r²SCAN", "program": "dft", "known_error": "In our tests on 74 crystals, 83 quadrupole couplings of various elements lay typically 10% from the measured ones, and within 25% four times in five, though small ones can be far off."}, "notes": ["The gradients are for atoms at rest. Vzz is the tensor's principal value of largest size. A coupling is the size of eQVzz/h, for the isotope's tabulated quadrupole moment Q (Stone, IAEA, INDC(NDS)-0833, 2021). A site's number counts its element's sites in the structure's order."], "caution": "Some of these results are doubtful; see the notes after them.", "structure": {"cell": {"a": 9.059, "c": 6.525}, "sites": [["Y", "4d", "1/3", "2/3", 0], ["Y", "6g", 0.3065, 0, 0.25], ["Mg", "2b", 0, 0, 0], ["Al", "6g", 0.6442, 0, 0.25]], "relaxed_in": "r²SCAN", "starting_structure": "a calculated one from the Alexandria database"}, "values": {"sites": {"Y1": {"Vzz_1e21_V_per_m2": 0.12, "asymmetry": 0.0}, "Y2": {"Vzz_1e21_V_per_m2": 2.06, "asymmetry": 0.79}, "Mg": {"Vzz_1e21_V_per_m2": -0.61, "asymmetry": 0.0, "isotope": "25Mg", "quadrupole_coupling_size_MHz": 2.94, "highest_NQR_line_MHz": 0.881}, "Al": {"Vzz_1e21_V_per_m2": -1.21, "asymmetry": 0.37, "Vzz_axis": "at right angles to c", "isotope": "27Al", "quadrupole_coupling_size_MHz": 4.28, "highest_NQR_line_MHz": 1.25}}}, "ground_state": {"method": "r²SCAN", "program": "dft", "energy_above_hull_meV_per_atom": 29, "magnetic_order": "none"}, "notes_on_the_results": {"notes": ["By Löwdin's projections, Al's p orbital along the axis of Vzz holds 0.93 electrons, and the two across it 0.89 each on average. These counts move charge from anions to cations, so they compare only between sites with like neighbours, and to about 0.03 electron. In our tests an imbalance of under 0.2 electron followed the gradient poorly.", "At Y1, Y2 and Mg, a coarser mesh of k-points may change the gradient by up to a quarter, or by 0.04 × 10²¹ V/m² where it is small."]}, "run_times": {"this_property": ["r²SCAN single point with electric field gradients, 2 runs (18 atoms): 8 s (288 k-points) and 12 s (490 k-points) on 16 vCPUs (AMD EPYC).", "r²SCAN single point (18 atoms, 288 k-points): 14 s on 16 vCPUs (AMD EPYC).", "Together these used 9.1 vCPU-minutes."]}}